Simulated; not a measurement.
{"formula": "Co3GaAl2", "space_group": "P4/mmm", "property": "surface energy and work function", "of": {"face": "(1 1 0)", "termination": "Co3GaAl2, with Co3GaAl2 at 2.02 Å beneath it as cut"}, "method": {"name": "r²SCAN on a slab", "program": "dft", "known_error": "In our r²SCAN tests on four faces of Fe and Ni, work functions were 0.25 to 1.0 eV too low, and Fe's mean surface energy matched measurement; other magnets' are untested."}, "notes": ["The slab was started in the crystal's magnetic order, and no other was tried at the face.", "The surface stress is rough: in our test on one face of a metal, it went from 0.8 to 1.9 N/m with the mesh and the thickness.", "The moments are sizes, for each element's outermost atoms, however deep those lie. Each is within a sphere whose radius is about 0.4 of its atom's shortest bond, so a change in that bond at the face changes the value by that alone.", "The cut breaks 23.5 Co–Al (2.46 to 2.47 Å), 11.7 Co–Co (2.81 to 2.90 Å), 11.7 Co–Ga (2.46 Å), 5.9 Al–Al (2.81 Å) and 2.9 Ga–Ga (2.81 Å) bonds per nm², for the two new faces together.", "The slab is bare and stoichiometric. A learned potential (PET-OMat) chose its cut and starting positions, from which r²SCAN relaxed it. A reconstruction may have been missed, and no other thickness was tried.", "The remaining notes are on the crystal's structure and ground state.", "r²SCAN can give a metal moments that are too large, or that the real one lacks, and can choose the wrong order."], "caution": "The crystal's structure or ground state is in some doubt; see the notes after the results.", "values": {"surface_energy_J_per_m2": 2.05, "work_function_eV": 4.69, "tensile_surface_stress_averaged_over_directions_N_per_m": 2.6, "outer_atoms_move_out_from_slab_middle_A": {"Ga": 0.2, "Al": 0.04, "Co": -0.04}, "moment_within_spheres_of_topmost_atoms_μB": {"Co": 1.26}, "their_moment_within_spheres_in_the_crystal_μB": {"Co": 0.67}}, "structure": {"cell": {"a": 2.858, "c": 8.432}, "sites": [["Co", "1a", 0, 0, 0], ["Co", "2g", 0, 0, 0.3333], ["Ga", "1d", 0.5, 0.5, 0.5], ["Al", "2h", 0.5, 0.5, 0.1656]], "relaxed_in": "r²SCAN", "starting_structure": "a calculated one from the Alexandria database", "slab": {"atoms": 72, "thickness_A": 12.1, "surface_cell": {"a": 8.08, "b": 9.35, "gamma": 115.6}}}, "ground_state": {"method": "r²SCAN", "program": "dft", "energy_above_hull_meV_per_atom": 0, "magnetic_order": "antiferromagnetic"}, "notes_on_the_results": {"notes": ["The remaining notes are on the crystal's structure and ground state.", "In its magnetic order, a distortion strains the crystal by up to 1.6%, which is averaged out in the structure that is given."]}, "run_times": {"this_property": ["The learned potential PET-OMat, first guess at the structure, which DFT may not use (12 atoms): 11 s on 4 vCPUs (AMD EPYC).", "The learned potential PET-OMat, screening and relaxations of candidate slabs, 4 runs: from 37 s (at most 96 atoms, 1 face) to 91 s (at most 96 atoms, 11 faces) on 16 vCPUs, summing to 4.2 min.", "r²SCAN relaxation in a fixed cell, 4 runs (spin-polarised, cell with vacuum): from 62 s (48 atoms, 49 k-points, 4 steps) to 5.4 min (48 atoms, 49 k-points, 6 steps) on 16 vCPUs, summing to 13 min.", "r²SCAN single point, 7 runs (spin-polarised): from 25 s (12 atoms, 2,300 k-points) to 4.3 min (48 atoms, 100 k-points, cell with vacuum) on 16 vCPUs, summing to 15 min.", "Together these used 8.6 vCPU-hours.", "These runs were for 4 cuts of its faces together."]}}